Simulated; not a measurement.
{"material": "amorphous Fe₆₄Co₁₈B₁₀Ta₈", "nominal_atomic_percent": {"B": 10.0, "Co": 18.0, "Fe": 64.0, "Ta": 8.0}, "how_its_cells_were_made": "The learned potential PET-OMat-S 1.0 cooled 4 melts of about 100 atoms (starting temperature 3900 to 4400 K) at 110 to 120 K/ps, with its pressure corrected to DFT's, to 45% of their starting temperature, and then to 300 K in a few ps. VASP, in r²SCAN at one k-point, with collinear spin from a ferromagnetic start, then relaxed each glass's atoms and volume at 0 K. So fast a quench leaves more disorder than a real glass has, and the composition may really crystallise or unmix.", "cell": "Number 3 of 4. One cell's values scatter about the glass's.", "atoms_in_the_cell": {"B": 10, "Co": 18, "Fe": 64, "Ta": 8}, "structure": {"method": "A learned potential's quench, relaxed in r²SCAN by VASP.", "cubic_cell_side_angstrom": 10.502, "positions_angstrom": {"B": [[9.5, 5.59, 3.79], [5.48, 7.27, 4.26], [7.37, 1.39, 9.97], [3.7, 0.45, 4.33], [7.75, 5.5, 0.86], [5.22, 6.0, 2.99], [4.44, 4.48, 5.9], [7.77, 8.74, 8.33], [3.42, 7.05, 8.44], [0.63, 2.98, 2.61]], "Co": [[1.95, 8.34, 9.24], [3.21, 3.4, 0.11], [2.5, 4.09, 5.25], [3.93, 3.2, 7.53], [8.16, 1.53, 1.57], [2.02, 8.0, 3.87], [8.25, 4.17, 4.65], [10.34, 7.61, 10.28], [6.48, 10.01, 9.43], [3.73, 7.38, 0.01], [5.64, 5.0, 7.54], [2.51, 3.78, 2.86], [0.34, 8.48, 5.77], [2.82, 10.05, 2.76], [5.75, 1.25, 7.67], [10.24, 1.49, 7.93], [5.62, 0.6, 4.98], [9.83, 4.26, 8.54]], "Fe": [[1.6, 7.85, 1.56], [5.78, 6.1, 0.88], [0.86, 3.68, 0.69], [4.22, 1.85, 2.93], [0.79, 6.49, 7.8], [4.75, 7.25, 6.49], [2.49, 8.05, 6.61], [1.96, 10.19, 5.25], [6.23, 3.1, 6.11], [3.64, 6.23, 4.53], [9.58, 6.4, 6.02], [4.0, 2.29, 5.34], [5.03, 3.89, 1.53], [0.2, 3.97, 4.36], [7.93, 6.92, 4.39], [8.0, 4.77, 6.94], [5.53, 3.15, 9.33], [5.54, 8.68, 0.62], [10.18, 0.38, 5.76], [4.28, 5.22, 9.54], [3.52, 9.76, 0.53], [9.01, 6.61, 2.0], [2.31, 1.6, 1.5], [3.84, 0.19, 6.63], [6.15, 9.46, 7.05], [7.23, 3.46, 0.55], [9.54, 8.96, 1.59], [7.89, 7.77, 0.01], [6.13, 5.44, 5.09], [7.69, 2.77, 8.23], [10.17, 7.68, 3.71], [7.17, 7.07, 6.74], [9.56, 1.93, 3.86], [9.59, 5.36, 0.0], [9.26, 2.55, 10.13], [7.27, 5.19, 9.3], [0.51, 10.03, 3.24], [1.06, 1.82, 9.73], [6.5, 8.93, 4.82], [1.89, 3.72, 8.56], [9.02, 10.31, 10.12], [4.64, 4.11, 3.85], [6.82, 7.78, 2.47], [1.71, 1.73, 4.02], [2.96, 5.53, 7.14], [9.18, 3.89, 2.14], [7.32, 10.02, 1.25], [1.27, 6.15, 5.11], [4.12, 8.91, 4.8], [7.07, 5.05, 2.79], [0.77, 5.52, 2.4], [8.2, 0.37, 7.95], [0.6, 4.32, 6.68], [5.37, 10.11, 2.8], [10.38, 1.32, 1.64], [7.71, 1.03, 5.73], [1.68, 2.04, 6.61], [4.19, 7.85, 2.49], [4.07, 9.15, 8.53], [9.3, 2.76, 6.25], [8.84, 6.86, 8.44], [8.51, 8.94, 6.16], [1.72, 10.41, 7.83], [3.31, 5.7, 1.75]], "Ta": [[8.39, 10.06, 3.62], [6.8, 2.4, 3.35], [5.38, 1.28, 0.75], [1.72, 5.86, 10.07], [5.86, 7.36, 8.88], [10.18, 9.07, 8.13], [1.06, 10.06, 0.22], [3.44, 1.22, 9.16]]}}, "density": {"method": "The volume that VASP's r²SCAN gave after the learned potential's quench.", "known_error": "Against 31 measured amorphous metals it was 3% high on average, and its root-mean-square error in a change was 9%.", "g_per_cm3": 8.87}}